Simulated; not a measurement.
{"formula": "Ca3Th2PuN6", "space_group": "C2/m", "property": "band gap", "method": {"name": "HSE06, without phonons or spin–orbit coupling", "program": "dft", "known_error": "We have no test on such magnets, and in our tests on four magnetic dioxides of actinides HSE06 missed the measured gap by 0.3 eV on average."}, "notes": ["Whether the gap is direct is judged in the zone of the magnetic cell, which is twice as large as the crystal's primitive cell and folds its bands.", "Spin–orbit coupling, which is left out, splits a partly filled f shell, and may change this gap markedly.", "The remaining notes are on the crystal's structure and ground state.", "A partly filled 5f shell has several states in r²SCAN, and a calculation can end in one that is up to 0.1 eV per atom above the lowest, with another gap and another ranking of the magnetic orders.", "r²SCAN puts the filled 5f levels of plutonium too high and the empty ones too low, so the real gap may be much wider than r²SCAN's.", "r²SCAN can choose the wrong magnetic order, or give one to a crystal that really has none."], "caution": "The crystal's structure or ground state is in some doubt; see the notes after the results.", "structure": {"cell": {"a": 6.249, "b": 10.845, "c": 6.131, "beta": 109.87}, "sites": [["Ca", "2a", 0, 0, 0], ["Ca", "4g", 0, 0.3379, 0], ["Th", "4h", 0, 0.1661, 0.5], ["Pu", "2d", 0, 0.5, 0.5], ["N", "4i", 0.247, 0, 0.7257], ["N", "8j", 0.2345, 0.3386, 0.722]], "relaxed_in": "r²SCAN", "starting_structure": "a calculated one from the Alexandria database"}, "values": {"band_gap_eV": 1.94, "gap_type": "direct", "least_direct_gap_eV": 1.94, "band_gap_with_spin_orbit_eV": null}, "ground_state": {"method": "r²SCAN", "program": "dft", "energy_above_hull_meV_per_atom": 21, "band_gap_eV": 0.99, "band_gap_with_spin_orbit_eV": 0.82, "magnetic_order": "antiferromagnetic", "kind_of_order_is_decided_in_this_method": false}, "notes_on_the_results": {"notes": ["HSE06 with spin–orbit coupling isn't set up here for magnets. The change that the coupling makes in r²SCAN would leave a gap of 1.77 eV, but what it does to this partly filled shell there needn't hold in HSE06.", "The remaining notes are on the crystal's structure and ground state.", "The ground state's moments on plutonium are the spins alone, without the orbital moments that spin–orbit coupling brings. The real moments on plutonium, and their order, may be quite different, or they may vanish.", "The magnetic order is undecided, since the lowest states are too close to rank with confidence.", "The gap depends on the order: in r²SCAN and on the same k-points, another state, with a net moment of 4.0 μB per formula unit, has a gap that is 0.22 eV narrower.", "A run with spin–orbit coupling can settle in several states, so it was started both afresh and from the saved density of a run without the coupling. The start from the density gives the values with the coupling, since it ended 23 meV per Pu atom below the fresh start, which had a gap of 0.89 eV. These starts can't rule out a still lower state. Each run that read the density was on the DFT code, and its time includes a repeat of the run that saved it."]}, "run_times": {"this_property": ["HSE06 single point with band energies, 2 runs (24 atoms, 18 k-points, bands at 9 k-points, spin-polarised): 23 to 26 min each on 16 vCPUs (Intel Xeon).", "PBEsol+U single point, 2 runs (24 atoms, 8 k-points, spin-polarised): 30 to 51 s each on 4 vCPUs (Intel Xeon).", "PBEsol+U search for the lowest filling of the orbitals (24 atoms, 8 k-points, spin-polarised, light settings): 3.5 min on 4 vCPUs (Intel Xeon).", "Together these used 13 vCPU-hours."]}}